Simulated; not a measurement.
{"formula": "C15H11FO", "space_group": "P-1", "property": "Bader charges", "method": {"name": "r²SCAN+rVV10, with Bader's analysis of the density", "program": "our DFT code", "known_error": "In our tests on over 100 crystals, our DFT code's and VASP's mean charges of an element differed by 0.01 e in the median, and by about 0.3 e at most, in perchlorates, where our DFT code's match a calculation with all the electrons."}, "notes": ["Sites are numbered by element in the order of the structure's list, and are given only where an element's atoms differ by 0.05 e or more.", "A Bader charge is not an oxidation state: in a salt it's usually smaller, and in an alloy it also counts how the atoms share the space.", "Our own script averages the atoms' charges, and gives any maximum of the density on a bond between two like atoms of a non-metal or metalloid to those atoms.", "The remaining notes are on the crystal's structure and ground state.", "In a crystal of molecules, the gap in r²SCAN+rVV10 was typically 35 to 45% narrower than by G₀W₀ in our tests."], "values": {"mean_charges_e": {"C": 0.07, "H": 0.08, "O": -1.19, "F": -0.69}, "charges_of_unlike_sites_e": {"C1": 0.99, "C2": 0.0, "C3": -0.02, "C4": -0.03, "C5": -0.05, "C6": -0.06, "C7": -0.05, "C8": 0.0, "C9": 0.44, "C10": -0.04, "C11": -0.02, "C12": 0.01, "C13": -0.04, "C14": -0.04, "C15": -0.04, "H1": 0.05, "H2": 0.08, "H3": 0.09, "H4": 0.04, "H5": 0.1, "H6": 0.06, "H7": 0.08, "H8": 0.1, "H9": 0.06, "H10": 0.09, "H11": 0.08}, "mean_basin_volumes_Å3": {"C": 10.6, "H": 6.1, "O": 17.8, "F": 16.5}}, "structure": {"cell": {"a": 5.801, "b": 7.261, "c": 12.748, "alpha": 94.78, "beta": 94.83, "gamma": 94.04}, "sites": [["C", "2i", 0.0008, 0.1956, 0.4532], ["C", "2i", 0.0183, 0.9595, 0.8363], ["C", "2i", 0.0566, 0.115, 0.2654], ["C", "2i", 0.092, 0.8876, 0.6538], ["C", "2i", 0.0922, 0.6796, 0.3733], ["C", "2i", 0.1337, 0.5709, 0.1884], ["C", "2i", 0.1648, 0.7354, 0.4748], ["C", "2i", 0.2277, 0.596, 0.2943], ["C", "2i", 0.2431, 0.0406, 0.8545], ["C", "2i", 0.2548, 0.487, 0.1106], ["C", "2i", 0.3188, 0.9691, 0.6757], ["C", "2i", 0.3947, 0.0484, 0.7767], ["C", "2i", 0.4324, 0.5496, 0.7581], ["C", "2i", 0.4481, 0.5349, 0.3198], ["C", "2i", 0.4721, 0.4258, 0.1372], ["H", "2i", 0.0365, 0.382, 0.8317], ["H", "2i", 0.0876, 0.3014, 0.6524], ["H", "2i", 0.0936, 0.0445, 0.0999], ["H", "2i", 0.1796, 0.4662, 0.0294], ["H", "2i", 0.2312, 0.1791, 0.2834], ["H", "2i", 0.2642, 0.5991, 0.7375], ["H", "2i", 0.3441, 0.7297, 0.5055], ["H", "2i", 0.4361, 0.9743, 0.6139], ["H", "2i", 0.4348, 0.6431, 0.9229], ["H", "2i", 0.4327, 0.884, 0.2047], ["H", "2i", 0.4744, 0.4461, 0.5993], ["O", "2i", 0.2118, 0.2089, 0.4779], ["F", "2i", 0.317, 0.1173, 0.9529]], "relaxed_in": "r²SCAN+rVV10", "starting_structure": "a measured one from the Crystallography Open Database"}, "ground_state": {"method": "r²SCAN+rVV10", "program": "our DFT code", "energy_above_hull_meV_per_atom": 219, "magnetic_order": "none"}, "notes_on_the_results": {"notes": ["The remaining notes are on the crystal's structure and ground state.", "Its volume ends 5% smaller than in the measured structure from which it began. The calculation leaves out thermal and zero-point expansion."]}, "run_times": {"this_property": ["Our DFT code, r²SCAN+rVV10 single point with Bader charges (56 atoms, 80 k-points): 39 s on 16 vCPUs (Intel Xeon)."]}}